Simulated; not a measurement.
{"material": "amorphous SiO₂/largely crystalline HfO₂ with an oxide layer of 50% Mo and 50% P", "family": "dipole layers between amorphous silica and largely crystalline hafnia", "design": {"dopant": "Mo", "codopant": "P", "share": 50}, "added_cations_1e14_per_cm2": {"Mo": 3.63, "P": 3.63}, "method": "Learned potentials made this structure. NEP89 quenched the two films, and PET-MAD relaxed them, and then, with every mass set to 25 u, melted the middle of the stack at 5000 K, held it at 3200 K for 4.5 ps, cooled it to 1400 K in 9 ps and then to 100 K, and relaxed it. r²SCAN at 500 eV (PAW, Γ point, dipole correction) then relaxed it for up to 12 steps, towards 0.12 eV/Å. Atoms tagged 0 stayed where the potentials put them, and those tagged 2 moved as one body. The undoped stacks' and crystalline oxides' values were calculated beforehand in the DFT code, with the same PAW files. A threshold shift is the vacuum step of a blank, which is the same stack with a layer of HfO₂, less this stack's. In trials with P alone, no chain of bonds joined the silica to the hafnia in 3 of 16 cells. The shift of such a cell is that of two separate faces with the oxide between them, and not of a bonded gate stack.", "check_against_measurements": "This method missed its check: for six elements, differences between mean shifts were 0.32 V off, where 0.25 was allowed and predicting no change gives 0.44. That supports a large change's direction, and not its size. The other quantities are unchecked. No measured shift was compared for Mo. No measured shift was compared for P.", "limits": "There is no silicon channel, gate metal or fixed charge, and the layer was put at the interface by hand. The potentials have no explicit long-range electrostatics. PET-MAD's energies favour large dipoles more than r²SCAN's do, so it probably exaggerates differences between layers. The slab's free faces can set its gap. The melt's height is fixed by an assumed volume for each oxide, which the added thickness mostly repeats.", "note": "This is one small glass. Its step scatters from glass to glass by 0.6 to 1.2 V, depending on the layer, so only the mean of many is a prediction. A state's shares are as the DFT code divides it among the atoms, and another division would give other shares.", "zero_of_the_shifts": "The blank only adds HfO₂ to HfO₂, which should shift nothing, yet its vacuum step lies 0.26 ± 0.05 V from that of the stack with no layer, for an unknown cause. So the zero of these shifts is unsure by about that much, and those from the blank were mostly more negative than the measured ones.", "threshold_shift_of_all_cells_V": {"mean": -0.335, "standard_error": 0.084, "cells": 124, "mean_from_the_stack_with_no_layer": -0.061}, "r2SCAN": {"vacuum_step_hafnia_less_silica_eV": -0.693, "slab_gap_eV": 1.531, "highest_filled_state_shares": {"Si": 0.0, "O": 0.93, "Hf": 0.02, "Mo": 0.0, "P": 0.05}, "lowest_empty_state_shares": {"Si": 0.02, "O": 0.37, "Hf": 0.0, "Mo": 0.6, "P": 0.01}, "threshold_shift_V": -1.399, "largest_force_left_eV_per_angstrom": 0.094, "dopants": {"Mo": {"effective_coordination_number": 3.94, "oxygen_bond_angstrom": 1.796, "share_of_its_oxygens_on_Si": 0.21, "share_of_its_oxygens_on_Hf": 0.37}, "P": {"effective_coordination_number": 3.9, "oxygen_bond_angstrom": 1.543, "share_of_its_oxygens_on_Si": 0.12, "share_of_its_oxygens_on_Hf": 0.56}}, "Si_O_Si_bridges": 45, "oxygens_on_one_Si": 6, "O_O_bonds": 0}, "structure_from_the_learned_potentials": {"cell_angstrom": [10.5, 10.5, 31.0], "elements": "Si O Si Si Si O O O O Si O O Si O O O O O Si O O Si O O Si Si O Si O Si O O O O Si O O Si O Si O O O Si Si O Si Si Si O Si O O O Si O O O O O O O O Si O O O O O Si O O O Hf Hf Hf Hf Hf Hf O Hf O Hf O O O O O Hf Hf O O O O Hf O O O Hf O O O O O Hf O O O O Hf Hf Hf Hf O O O O O O O O Hf O Hf O O O Hf O O O O Hf O O O O Hf O Hf O O Hf O O Mo P O O O O O O O Mo O O O O O O O O Mo O P O O O Mo O O P P", "tags": "111101100011101111100011001001100010010001111001001111000110010000110111121221211111212122211222211112121211212212112211112112211122112222221222111111111111111111111111111111", "positions_angstrom": [[9.526, 7.959, 12.178], [7.359, 0.373, 12.003], [6.94, 9.274, 11.912], [2.285, 7.262, 9.819], [8.864, 7.868, 6.636], [9.654, 2.026, 12.089], [1.284, 6.158, 10.492], [5.533, 2.681, 6.973], [7.373, 4.471, 6.333], [2.384, 2.802, 9.189], [5.499, 4.388, 18.221], [9.525, 4.563, 10.506], [4.751, 3.137, 14.134], [10.433, 10.126, 8.864], [4.402, 10.192, 10.757], [8.6, 1.324, 9.946], [9.426, 8.015, 10.531], [3.182, 1.663, 9.947], [8.043, 7.643, 9.706], [9.747, 3.645, 5.685], [7.304, 3.575, 8.778], [9.928, 2.061, 6.065], [6.837, 5.838, 16.306], [9.885, 6.412, 12.427], [4.35, 5.27, 9.093], [6.373, 3.944, 7.484], [2.885, 8.17, 11.044], [0.784, 9.171, 7.852], [3.167, 4.187, 8.974], [1.74, 2.482, 14.64], [1.474, 2.053, 13.086], [6.188, 0.344, 5.955], [8.029, 0.079, 7.8], [1.421, 7.861, 8.538], [0.616, 2.728, 11.867], [2.064, 2.247, 7.726], [4.922, 0.519, 8.307], [5.747, 3.359, 11.202], [10.311, 8.581, 6.715], [8.949, 4.845, 6.466], [3.718, 6.763, 9.173], [0.739, 4.281, 12.326], [8.115, 8.493, 12.744], [8.449, 4.711, 9.31], [4.578, 0.941, 9.805], [1.906, 10.106, 7.169], [2.13, 1.106, 6.592], [8.19, 1.7, 11.456], [5.07, 1.144, 6.807], [5.334, 5.141, 7.825], [3.968, 9.112, 11.847], [3.014, 9.486, 13.161], [5.631, 2.028, 10.29], [7.652, 6.06, 9.799], [7.746, 10.481, 6.194], [3.649, 1.097, 6.009], [9.071, 6.394, 5.961], [5.222, 4.698, 10.41], [4.824, 3.273, 12.536], [9.815, 1.931, 7.694], [0.899, 1.515, 5.594], [5.46, 8.852, 12.462], [9.45, 4.824, 8.023], [9.256, 0.728, 8.633], [8.181, 7.773, 8.121], [7.981, 8.925, 5.755], [3.254, 3.034, 14.694], [7.321, 3.1, 11.643], [8.751, 1.072, 5.477], [0.12, 5.413, 11.379], [6.973, 8.666, 10.374], [1.117, 2.788, 10.286], [1.887, 9.059, 21.594], [7.017, 9.056, 25.094], [3.812, 5.469, 18.114], [8.767, 6.472, 23.995], [5.265, 1.221, 23.992], [3.624, 4.965, 21.385], [5.265, 6.47, 23.996], [10.372, 8.745, 20.174], [5.287, 2.638, 19.462], [6.928, 1.326, 19.991], [7.626, 4.717, 17.743], [9.376, 1.03, 15.493], [1.764, 10.351, 25.463], [8.691, 3.617, 21.682], [0.02, 5.064, 23.516], [1.662, 6.329, 21.868], [0.016, 9.059, 25.094], [1.765, 6.471, 23.999], [0.013, 10.313, 23.51], [1.832, 1.083, 21.856], [10.495, 3.554, 19.919], [3.514, 10.308, 23.508], [0.016, 3.807, 25.096], [7.017, 2.334, 23.704], [1.764, 2.657, 25.52], [1.882, 3.787, 21.617], [7.08, 4.93, 21.336], [9.176, 1.481, 18.064], [7.914, 8.569, 20.814], [8.767, 7.908, 25.522], [0.26, 8.792, 12.91], [5.265, 10.349, 25.465], [6.784, 10.25, 21.187], [0.017, 7.589, 23.704], [0.899, 2.677, 17.596], [7.442, 2.948, 16.658], [8.764, 10.35, 25.469], [3.52, 10.339, 21.344], [8.767, 1.221, 23.994], [3.516, 9.057, 25.093], [0.189, 10.26, 21.428], [1.766, 7.911, 25.523], [5.225, 0.807, 21.936], [5.33, 6.067, 21.873], [7.018, 10.307, 23.509], [3.515, 7.583, 23.707], [0.241, 1.077, 19.964], [10.473, 6.316, 19.865], [3.368, 3.773, 19.42], [8.864, 2.213, 20.164], [0.016, 2.341, 23.702], [1.804, 2.475, 20.132], [8.772, 6.189, 21.851], [7.017, 7.584, 23.705], [8.763, 5.099, 25.466], [1.655, 7.612, 20.187], [0.512, 9.858, 17.345], [1.58, 7.728, 17.93], [5.266, 2.657, 25.519], [3.512, 5.056, 23.513], [10.472, 4.913, 21.417], [8.772, 0.711, 21.71], [7.014, 5.058, 23.511], [3.515, 2.334, 23.705], [5.264, 5.098, 25.468], [3.515, 3.805, 25.096], [8.768, 2.658, 25.522], [1.763, 1.223, 23.991], [7.018, 0.082, 16.426], [5.266, 7.908, 25.519], [7.016, 3.805, 25.094], [1.766, 5.1, 25.475], [5.08, 8.733, 21.212], [10.372, 1.064, 16.836], [1.234, 8.588, 16.756], [2.462, 9.012, 15.855], [8.75, 7.966, 18.179], [7.454, 3.576, 19.439], [5.094, 7.244, 18.866], [5.331, 3.688, 21.185], [0.366, 8.036, 15.585], [5.661, 6.727, 14.188], [6.316, 1.597, 16.296], [5.553, 1.772, 14.601], [1.454, 1.216, 15.594], [4.336, 6.054, 16.266], [7.657, 5.995, 19.514], [5.514, 4.306, 14.932], [5.076, 1.708, 17.543], [3.58, 1.335, 19.946], [5.889, 9.651, 19.218], [1.708, 8.505, 14.077], [0.81, 3.714, 15.347], [4.913, 8.547, 19.606], [1.86, 4.945, 17.326], [2.179, 6.961, 13.756], [3.085, 6.21, 19.858], [8.865, 7.458, 19.77], [3.395, 8.998, 19.559], [9.774, 4.606, 17.178], [5.583, 5.86, 15.356], [0.69, 4.079, 16.894]]}, "structure_after_r2SCAN": {"cell_angstrom": [10.5, 10.5, 31.0], "elements": "Si O Si Si Si O O O O Si O O Si O O O O O Si O O Si O O Si Si O Si O Si O O O O Si O O Si O Si O O O Si Si O Si Si Si O Si O O O Si O O O O O O O O Si O O O O O Si O O O Hf Hf Hf Hf Hf Hf O Hf O Hf O O O O O Hf Hf O O O O Hf O O O Hf O O O O O Hf O O O O Hf Hf Hf Hf O O O O O O O O Hf O Hf O O O Hf O O O O Hf O O O O Hf O Hf O O Hf O O Mo P O O O O O O O Mo O O O O O O O O Mo O P O O O Mo O O P P", "tags": "111101100011101111100011001001100010010001111001001111000110010000110111121221211111212122211222211112121211212212112211112112211122112222221222111111111111111111111111111111", "positions_angstrom": [[9.582, 7.893, 12.154], [7.392, 0.342, 11.988], [7.0, 9.237, 11.904], [2.303, 7.289, 9.81], [8.864, 7.868, 6.636], [9.642, 2.05, 12.09], [1.336, 6.184, 10.534], [5.533, 2.681, 6.973], [7.373, 4.471, 6.333], [2.384, 2.802, 9.189], [5.621, 3.66, 17.727], [9.554, 4.561, 10.498], [4.767, 2.713, 13.874], [10.433, 10.126, 8.864], [4.572, 10.304, 10.83], [8.616, 1.327, 9.947], [9.47, 7.929, 10.509], [3.184, 1.665, 9.963], [8.07, 7.61, 9.701], [9.747, 3.645, 5.685], [7.304, 3.575, 8.778], [9.928, 2.061, 6.065], [6.99, 5.307, 15.98], [9.925, 6.347, 12.441], [4.35, 5.27, 9.093], [6.373, 3.944, 7.484], [2.949, 8.3, 10.932], [0.784, 9.171, 7.852], [3.167, 4.187, 8.974], [1.838, 1.951, 14.336], [1.584, 1.799, 12.743], [6.188, 0.344, 5.955], [8.029, 0.079, 7.8], [1.421, 7.861, 8.538], [0.623, 2.662, 11.756], [2.064, 2.247, 7.726], [4.922, 0.519, 8.307], [5.747, 3.359, 11.114], [10.311, 8.581, 6.715], [8.949, 4.845, 6.466], [3.718, 6.763, 9.173], [0.826, 4.195, 12.262], [8.189, 8.466, 12.718], [8.461, 4.7, 9.312], [4.603, 0.99, 9.788], [1.906, 10.106, 7.169], [2.13, 1.106, 6.592], [8.188, 1.688, 11.455], [5.07, 1.144, 6.807], [5.334, 5.141, 7.825], [4.069, 9.143, 11.796], [3.128, 9.517, 13.111], [5.674, 2.114, 10.094], [7.653, 6.038, 9.793], [7.746, 10.481, 6.194], [3.649, 1.097, 6.009], [9.071, 6.394, 5.961], [5.233, 4.739, 10.405], [4.698, 3.078, 12.319], [9.815, 1.931, 7.694], [0.899, 1.515, 5.594], [5.523, 8.763, 12.431], [9.45, 4.824, 8.023], [9.256, 0.728, 8.633], [8.181, 7.773, 8.121], [7.981, 8.925, 5.755], [3.318, 2.56, 14.538], [7.289, 3.069, 11.636], [8.751, 1.072, 5.477], [0.175, 5.372, 11.383], [7.031, 8.662, 10.357], [1.053, 2.758, 10.169], [2.032, 8.314, 21.144], [7.157, 8.276, 24.619], [3.969, 4.786, 17.676], [8.907, 5.692, 23.52], [5.405, 0.44, 23.518], [3.774, 4.184, 20.916], [5.405, 5.689, 23.522], [10.512, 7.979, 19.755], [5.405, 1.871, 18.99], [7.068, 0.589, 19.54], [7.728, 4.012, 17.306], [9.578, 0.132, 15.123], [1.904, 9.571, 24.989], [8.811, 2.86, 21.226], [0.16, 4.283, 23.041], [1.787, 5.561, 21.406], [0.156, 8.278, 24.62], [1.905, 5.69, 23.525], [0.153, 9.532, 23.036], [1.972, 0.326, 21.366], [10.622, 2.82, 19.477], [3.654, 9.527, 23.034], [0.156, 3.026, 24.622], [7.157, 1.553, 23.23], [1.904, 1.876, 25.046], [2.028, 3.027, 21.142], [7.208, 4.18, 20.873], [9.26, 0.848, 17.598], [8.053, 7.824, 20.336], [8.907, 7.127, 25.047], [0.368, 8.719, 12.788], [5.405, 9.568, 24.991], [6.93, 9.504, 20.726], [0.157, 6.809, 23.23], [1.053, 2.015, 17.216], [7.606, 2.293, 16.099], [8.904, 9.569, 24.995], [3.655, 9.593, 20.869], [8.907, 0.441, 23.52], [3.656, 8.276, 24.618], [0.323, 9.52, 20.955], [1.906, 7.13, 25.048], [5.358, 0.054, 21.453], [5.474, 5.301, 21.392], [7.158, 9.526, 23.034], [3.655, 6.802, 23.233], [0.353, 0.343, 19.49], [10.611, 5.571, 19.404], [3.513, 3.033, 18.947], [8.985, 1.482, 19.722], [0.155, 1.56, 23.227], [1.933, 1.735, 19.652], [8.909, 5.436, 21.373], [7.157, 6.803, 23.231], [8.903, 4.318, 24.992], [1.796, 6.86, 19.775], [0.78, 9.295, 17.167], [1.689, 7.022, 17.539], [5.406, 1.876, 25.044], [3.652, 4.275, 23.038], [10.609, 4.169, 20.955], [8.909, -0.056, 21.242], [7.153, 4.277, 23.036], [3.655, 1.553, 23.231], [5.404, 4.318, 24.994], [3.654, 3.025, 24.622], [8.907, 1.877, 25.048], [1.903, 0.442, 23.516], [7.13, -0.552, 15.643], [5.406, 7.128, 25.045], [7.156, 3.024, 24.62], [1.906, 4.319, 25.001], [5.238, 7.982, 20.756], [10.525, 0.388, 16.469], [1.415, 8.032, 16.483], [2.674, 8.484, 15.658], [8.933, 7.222, 17.718], [7.569, 2.844, 18.972], [5.252, 6.496, 18.435], [5.469, 2.925, 20.705], [0.524, 7.689, 15.263], [5.876, 6.172, 13.822], [6.443, 0.971, 15.739], [5.552, 1.292, 14.123], [1.57, 0.583, 15.134], [4.479, 5.577, 15.89], [7.783, 5.265, 19.058], [5.642, 3.786, 14.672], [5.287, 0.966, 17.067], [3.716, 0.591, 19.46], [6.024, 8.915, 18.747], [1.873, 8.354, 13.847], [0.82, 3.088, 15.029], [5.065, 7.807, 19.16], [1.972, 4.306, 16.944], [2.374, 6.874, 13.309], [3.241, 5.47, 19.424], [9.009, 6.703, 19.31], [3.545, 8.244, 19.106], [9.885, 3.946, 16.883], [5.752, 5.356, 15.026], [0.79, 3.438, 16.576]]}, "run_times": ["melt and quench of 2 cells with the learned potential PET-MAD, 64 runs (174 atoms): 2,265 to 5,448 s each on 4 vCPUs (AMD EPYC, Intel Xeon).", "r²SCAN relaxation, 127 runs (174 atoms): 117 to 1,138 s each on 16 vCPUs (AMD EPYC, Intel Xeon).", "HSE06 single point, 4 runs (174 atoms): 547 to 857 s each on 16 vCPUs (AMD EPYC)."]}